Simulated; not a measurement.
{"formula": "Sr2CoPN", "space_group": "P2_1/m", "property": "effective masses", "method": {"name": "r²SCAN without spin–orbit coupling or phonons, as the bare bands' conductivity masses, averaged over each edge's carriers at 300 K", "program": "The DFT code and BoltzTraP2 26.3.1"}, "notes": ["A carrier's mass is the harmonic mean over directions.", "The distance to the next band is the least at one k-point, among the states within 0.1 eV of the edge.", "The masses are averaged over magnetic domains.", "The moments are held in their order, which a real crystal may have lost at 300 K. Another order, even of nearly the same energy, can halve or double a heavy mass.", "The remaining notes are on the crystal's structure and ground state.", "r²SCAN's large moments can open a gap in a chalcogenide or pnictide of Fe, Co or Ni that is really a metal, as FeSe is, though a real gap may also be over twice as wide.", "r²SCAN can choose the wrong magnetic order, or give one to a crystal that really has none.", "r²SCAN puts the magnetic metals Cr, Fe and Co too low in energy beside many of their compounds, so this crystal's energy above the hull may be too high."], "caution": "Some of these results are doubtful; see the notes after them.", "structure": {"cell": {"a": 6.479, "b": 3.912, "c": 8.83, "beta": 109.77}, "sites": [["Sr", "2e", 0.1998, 0.25, 0.3836], ["Sr", "2e", 0.2238, 0.25, 0.9713], ["Co", "2e", 0.5208, 0.25, 0.7506], ["P", "2e", 0.6724, 0.25, 0.2977], ["N", "2e", 0.8099, 0.25, 0.8259]], "relaxed_in": "r²SCAN", "starting_structure": "a calculated one from the Alexandria database"}, "values": {"electron_mass_mₑ": 3.3, "electron_masses_by_direction_mₑ": {"along b": 1.9, "at 6° from the normal to the bc plane": 3.7, "at 6° from c": 8.2}, "electron_density_of_states_mass_mₑ": 6.4, "effective_density_of_conduction_states_at_300_K_per_cm3": 4.1e+20, "distance_to_the_next_conduction_band_of_its_spin_eV": 0.0, "hole_mass_mₑ": 3.6, "hole_masses_by_direction_mₑ": {"along b": 1.4, "at 12° from c": 16, "at 12° from the normal to the bc plane": 34}, "hole_density_of_states_mass_mₑ": 9.7, "effective_density_of_valence_states_at_300_K_per_cm3": 7.6e+20, "distance_to_the_next_valence_band_of_its_spin_eV": 0.0}, "ground_state": {"method": "r²SCAN", "program": "dft", "energy_above_hull_meV_per_atom": 60, "magnetic_order": "antiferromagnetic"}, "notes_on_the_results": {"notes": ["The gap of these bands, 0.76 eV, is well under HSE06's, 1.99, but HSE06 can overstate the gaps of such compounds, so either may be the nearer.", "The magnetic cell is twice as large as the crystal's primitive cell. That folds the bands, so the next band can be the same one, brought from another wavevector."], "on_the_method": {"known_error": "We have no test on magnets or on bands as narrow as its electrons' and holes', whose masses depend strongly on the functional, and whose real carriers often hop as small polarons."}}, "run_times": {"this_property": ["r²SCAN single point with band energies, 6 runs (20 atoms, 96 k-points, spin-polarised): from 34 s (bands at 74 k-points) to 2.3 min (bands at 320 k-points) on 16 vCPUs, summing to 7.0 min.", "BoltzTraP2, band interpolation and Boltzmann transport (20 atoms, 20 bands, 592 irreducible k-points): 9 s on 4 vCPUs (AMD EPYC).", "Together these used 1.9 vCPU-hours."]}}